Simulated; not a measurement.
{"formula": "BaAgCrTe3", "space_group": "P2_1/m", "property": "magnetic ground state among collinear orders", "method": {"name": "r²SCAN+rVV10", "program": "dft", "known_error": "On insulators without a U in our tests, it told rightly whether a magnet has a net moment or is an antiferromagnet in 124 of 135, missed measured ordered moments by 0.4 μB on average, and gave an order to 9 of 22 that really have none. Its competing phases and elements may have used any of our builds. Put on one zero, their energies agreed within 0.13 meV per atom in nine of ten, but about one magnetic run in fifty ended in another state."}, "notes": ["The moments are spins alone, and a site's is that within a sphere whose radius is about 0.4 of its atom's shortest bond.", "A label such as Te1 counts that element's sites, in the structure's order.", "The values with spin–orbit coupling rest on a further run, with no atom moved and the spins started along c. All the others leave it out.", "The ground state's band edges weren't searched for again with spin–orbit coupling, so its gap with that may be too wide. The ground state's two gaps alone don't show whether spin–orbit coupling has inverted the bands."], "caution": "Some of these results are doubtful; see the notes after them.", "structure": {"cell": {"a": 8.261, "b": 4.329, "c": 10.09, "beta": 106.98}, "sites": [["Ag", "2e", 0.0736, 0.25, 0.0906], ["Ba", "2e", 0.2256, 0.25, 0.7776], ["Cr", "2e", 0.6749, 0.25, 0.6494], ["Te", "2e", 0.1109, 0.25, 0.376], ["Te", "2e", 0.5459, 0.25, 0.3689], ["Te", "2e", 0.7158, 0.25, 0.94]], "relaxed_in": "r²SCAN+rVV10", "starting_structure": "a calculated one from the Open Quantum Materials Database"}, "values": {"magnetic_order": "antiferromagnetic", "kind_of_order_is_decided_in_this_method": true, "net_moment_μB_per_formula_unit": 0.0, "site_moments_μB": {"Cr": [3.23, -3.23], "Te1": [0.09, -0.09], "Te2": [0.18, -0.18]}, "with_spin_orbit": {"sizes_of_spin_moments_μB": {"Cr": 3.24, "Te": {"from": 0.03, "to": 0.18}}}, "without_it_on_the_same_k_points": {"sizes_of_spin_moments_μB": {"Cr": 3.23, "Te": {"from": 0.03, "to": 0.18}}}, "list_of_orders": [{"order": "the ground state's order (spins opposed in none of the Cr–Cr pairs at 4.13 Å, all at 7.22 Å and all at 7.83 Å)", "energy_meV_per_magnetic_atom": -2.6}, {"order": "spins opposed in none of the Cr–Cr pairs at 4.13 Å, all at 7.22 Å and none at 7.83 Å", "energy_meV_per_magnetic_atom": -1.1}, {"order": "spins opposed in none of the Cr–Cr pairs at 4.13 Å, none at 7.22 Å and all at 7.83 Å", "energy_meV_per_magnetic_atom": -1.0}, {"order": "parallel spins", "energy_meV_per_magnetic_atom": 0}, {"order": "spins opposed in all of the Cr–Cr pairs at 4.13 Å, all at 7.22 Å and all at 7.83 Å", "energy_meV_per_magnetic_atom": 33}]}, "ground_state": {"method": "r²SCAN+rVV10", "program": "dft", "energy_above_hull_meV_per_atom": 29}, "notes_on_the_results": {"notes": ["By their coarse meshes of k-points, the list's energies can be several meV off.", "Spins are parallel out to 4.33 Å, and opposed in all of the Cr–Cr pairs at 7.22 Å and in none at 7.38 Å. The spins form (100) layers 2.8 to 5.1 Å apart, two up and two down.", "This is the lowest state found from ten collinear starts. The list's distances and energies, per Cr, are from rougher runs with fewer k-points, on the structure relaxed from parallel spins. With the full k-points, and relaxed only where that promised a gain, this state lies 2.5 meV per Cr below parallel spins. Relaxing this order promised next to no gain, so its structure is the one to which the parallel start relaxed. The list leaves out further states, from +15.4 up.", "Calculated moments can open a gap as narrow as this crystal's in one that is really a metal, as r²SCAN's do in TaSe₂, though a real gap may also be wider."]}}